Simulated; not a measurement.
{"formula": "Mo2C", "space_group": "Pbcn", "property": "relaxed structure and ground state", "method": {"name": "PBE", "program": "dft", "in_general": "The crystal is relaxed with density functional theory in a plane-wave PAW code, using PBE, a GGA functional, with spin. DFT starts from a learned potential's guess (PET-MAD or PET-OMat) where that lies near the starting structure, and from the starting structure too where the guess goes far. A few collinear magnetic orders are tried wherever a moment survives, and the relaxation keeps the starting symmetry unless such an order lowers it. All this is at 0 K, for perfectly ordered crystals, without zero-point energy, spin–orbit coupling, a Hubbard U or long-range dispersion forces."}, "values": {"volume_Å3_per_atom": 12.51, "density_g_per_cm3": 9.02, "formation_energy_eV_per_atom": -0.141, "band_gap_eV": 0.0, "magnetic_order": "none"}, "structure": {"cell": {"a": 4.744, "b": 6.061, "c": 5.222}, "sites": [["Mo", "8d", 0.2465, 0.1226, 0.0799], ["C", "4c", 0, 0.3769, 0.25]], "relaxed_in": "PBE", "starting_structure": "a calculated one from the Materials Project", "before_relaxation": {"space_group": "Pbcn", "cell": {"a": 4.729, "b": 6.053, "c": 5.21}, "sites": [["Mo", "8d", 0.2455, 0.122, 0.0795], ["C", "4c", 0, 0.3775, 0.25]]}}, "notes_on_the_results": {"notes": ["Relaxed Mo₂C: space group Pbcn, 12 atoms in the primitive cell, 12.51 Å³ per atom, 9.02 g/cm³", "Neighbours: Mo has 3 C (1 at 2.10, 1 at 2.11 and 1 at 2.13 Å) and 12 Mo at 2.89 to 3.03 Å. C has 6 Mo (2 at 2.10, 2 at 2.11 and 2 at 2.13 Å) [CMo₆ octahedron].", "Formation energy: −0.141 eV per atom, from bcc Mo (space group Im-3m) and graphite (space group P6_3/mmc).", "Magnetism: no moments. No lower state came from starting with parallel spins.", "Band gap (PBE): none, so it is a metal. The density of states at the Fermi level, averaged over about 0.1 eV, is 0.56 per eV per atom."]}, "run_times": {"this_calculation": ["PBE single point, 5 runs (12 atoms): from 8 s (240 k-points, light settings) to 16 s (588 k-points) on 4 vCPUs (AMD EPYC), summing to 56 s.", "PBE relaxation, 2 runs (12 atoms): 6 s (252 k-points, 6 steps) and 10 s (588 k-points, 4 steps) on 16 vCPUs.", "PBE single point with band energies (12 atoms, 300 k-points, bands at 266 k-points): 9 s on 16 vCPUs (AMD EPYC).", "Together these used 10 vCPU-minutes."]}}